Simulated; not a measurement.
{"film": "amorphous In–Ga–Zn oxide (In:Ga:Zn = 5:1:6)", "defect": "one added H", "series": "Added H atoms in amorphous In–Ga–Zn oxide (In:Ga:Zn = 5:1:6), from site to site", "method": "Plane-wave PAW DFT in our DFT code, at the one k-point (¼, ¼, ¼) and at the film's own fixed lattice. r²SCAN found the structures, with the middle of a smooth cutoff at 330 eV in the searches and then at 540 eV. HSE06, DD-PBE0 and HISS are single points at those structures, at 510 eV. DD-PBE0 has 1/ε∞ = 0.256 of exact exchange, by the film's calculated ε∞, and HISS is a double range-separated hybrid. An even number of electrons was relaxed without spin, and then tested for a lower magnetic state in r²SCAN, but in the hybrids only at saddles with a narrow gap. \"HSE06, relaxed\" is no single point, but has each structure converged again in HSE06. At each charge DFT relaxed starting structures about the site, and for a full shell that stayed there a learned potential proposed more. The lowest form at the site was taken, which needn't be the lowest in the cell. Where hops were searched, it then settled, step by step, into any lower minimum that it reaches with its electrons kept, either over less than 0.2 eV or, if that minimum is no hop away, by a way no higher than its lowest hop. Values are for the settled form unless they say otherwise. H was searched throughout one sphere, of radius 3.5 Å about an O, so its forms lie at different places. At +1 it's a hydroxyl. At −1 it was searched as H⁻ on metal, and separately as a hydroxyl beside two electrons that metals trap within 4.2 Å of the H, and a level takes the lower of those in each method unless it says otherwise. That second search mostly began by drawing two metals together as the O between them made way. It had no learned potential, hops or settling, so how fast its form arises is unknown, and charge 0 wasn't started from it. A formation energy has the Fermi level at the conduction edge, counts O from ½O₂ and H from ½H₂ at rest, and has Kumagai and Oba's correction for a charge's images. A level (q/q′) is the Fermi level at which those charges tie. Levels are counted from the same method's conduction edge in the perfect cell, with its atoms at rest, so a negative one is in the gap and a positive one in the band. That edge is at Γ, from a 2×2×2 mesh. Electrons that spread over more than a quarter of the atoms are the band's, and give no value. Atoms' shares and charges, lengths and harmonic wavenumbers are r²SCAN's. A free energy adds the ideal gas and three modes for each atom that comes or goes, and no other change in the film's vibrations or edges. To see whether the glass itself had relaxed, each full shell's form was undone, with any missing O put back in the best of up to 25 holes. A form one hop away wasn't, and may include such a gain. It's the end of one of the lowest few hops, and others may end lower. In, Ga and Zn count as bonded to O within 2.65, 2.35 and 2.5 Å, and to H within 2.45, 2.2 and 2.25. A bond to O is broken or made if it passes that by 0.15 Å on both sides. Coordinates are in Å from the O, the vacant site, the H or the middle of two H.", "film's_making": "The film is modelled by 7 cubic, periodic and stoichiometric cells of 162 atoms, with no surface and no hydrogen of their own. A learned potential cooled each from a melt, at 10 K/ps from 1,900 to 700 K, at no pressure. 1 more of this film's cells was dropped for beginning to crystallise. r²SCAN relaxed the cells to zero pressure, though a cube keeps a shear stress of about 1 GPa, and aged them: it put a vacancy (neutral, and +2) or a proton at each O, or a hydride beside each metal atom, relaxed, undid that and relaxed again, and kept any form that was over 0.04 eV lower with no O–O or metal–metal bond. A wider search can still find lower ones. A sputtered or ALD film isn't made so, and its structure may differ.", "known_errors": "At 34 sites r²SCAN's search was repeated with twice the effort and another seed. Of their 60 forms, 49 kept their energy within 0.05 eV. Seven came out lower, by up to 0.4 eV (about 30% of r²SCAN's gap), and four higher, by up to 0.75. Forms in five compositions were relaxed again in cells eight times as large, in r²SCAN at the lower cutoff and with no new search. Some bare vacancies then gave their electrons to the band, and fell by 0.4 to 1.5 eV (30% of r²SCAN's gap or more), so the small cell can hold forms that a film wouldn't. They were all three neutral ones whose filled level lay within 0.3 eV of the conduction edge, three of 13 from there to 0.7, and seven of nine at +1 within 0.6, but none of 13 deeper forms. With electrons kept at the defect, 39 levels moved by 0.05 eV (root mean square; 4% of that gap), and 81 formation energies by 0.06, but 20 others, in which more than five atoms move over 0.5 Å, by 0.18 (15%). At the same structures, 16 r²SCAN levels differed in VASP by 0.04 eV, and 40 formation energies by 0.07 (root mean squares; 3 and 5% of the gap). From each method's conduction edge, 29 levels lay on average 0.57 eV higher in r²SCAN than in the RPA with G₀W₀'s edge, and 0.40 higher in HSE06 (19 and 14% of G₀W₀'s gap). DD-PBE0's and HISS's differed from the RPA's by 2 and 5% of it (root mean squares), though their gaps are 17% wider. Those tests were made before the hydroxyl was searched at −1. With about twice the starts its energy stayed within 0.05 eV at 17 of 24 sites, fell at six, by up to 0.3 eV (about 25% of r²SCAN's gap), and rose at one, by 0.4. A site then also starts from the whole cell's other minima, which lowered about one in eight, by a median of 0.3 eV and up to 1.2. Others may be missed by as much. In cells eight times as large, 20 forms with two electrons trapped beside one H were relaxed again too. Five of the nine whose filled level lay over r²SCAN's conduction edge or within 0.3 eV of it gave them to the band, but none of 11 deeper ones. With their electrons kept, their levels moved by 0.05 eV (root mean square; 3% of r²SCAN's gap). With the hydroxyl, 13 r²SCAN levels differed in VASP by 0.02 eV (2% of the gap), and 11 lay on average 0.57 eV over the RPA's, HSE06's 0.36 over, DD-PBE0's 0.04 under and HISS's 0.06 over (19, 12, 1 and 2% of G₀W₀'s gap). The correction for images puts its whole charge at the H, which by a model of two point charges lowers its level by about 0.02 eV.", "lab_check": "We found no measured thermodynamic level or formation energy of this defect in an amorphous film, so those and their trends with composition are unchecked. r²SCAN and HSE06 make H a shallow donor in crystalline ZnO, In₂O₃ and β-Ga₂O₃, as H or muonium is observed to be, while DD-PBE0 and HISS put its (+1/−1) level 0.3 eV under β-Ga₂O₃'s conduction edge. In dense amorphous InGaZnO₄ each method makes the lowest H⁺ stabler than the lowest H⁻ up to the conduction edge, in all eight cells, and in HSE06 no neutral atom was stable at any of 58 sites, as measured carriers and muons imply. A hydroxyl beside two trapped electrons, which was searched after that check, is stabler than the cell's lowest H⁺ at the edge in one of them in DD-PBE0 and HISS, and in none in r²SCAN or HSE06. With no bar set, H⁻'s filled level there (at the 50 or so sites where it stood out from the valence band) was on average 27% shallower in HSE06 than a measured state that grows with H but may be OH's, and 3 to 6% deeper in HISS and DD-PBE0. Five of hydrogen's harmonic wavenumbers in crystalline ZnO and In₂O₃ were 5.3% from measured ones in r²SCAN (root mean square, with the stretches' anharmonicity taken out), which just misses our bar of 5%. HSE06's gap of amorphous InGaZnO₄ is 21% under measured ones, and DD-PBE0's and HISS's are 8 to 9% over.", "cell": {"atoms": "In30 Ga6 Zn36 O90", "side_Å": 12.76, "film's_density_g/cm³": 6.14}, "site": "cell 2, site 112, an O that was chosen at random, apart from its cell's others", "cell's_gap_eV": {"r²SCAN": 1.1, "HSE06": 2.17, "DD-PBE0": 2.92, "HISS": 3.07, "HSE06, relaxed": 2.24}, "calculated_static_permittivity_in_the_correction": 13.6, "charges": [{"charge": "+1", "starting_structures": "55, of which 7 went to another place or bonding", "hydrogen_is": "a hydroxyl", "hydrogen": [{"nearest_O_Å": 0.971, "next_O_Å": 2.41, "between_those_O_Å": 3.35, "nearest_O's_metals": "Zn at 2.03 Å (4 O), In at 2.25 Å (6 O), In at 2.33 Å (6 O)", "Bader_charge_e": 0.57}], "from_the_chosen_site_Å": 2.92, "film's_change": {"furthest_move": "Zn by 0.22 Å"}, "atoms_within_3.5_Å_xyz": "H 0.00 0.00 0.00; O 0.44 0.52 0.70; Zn -0.74 2.17 0.67; O -0.99 -0.74 -2.07; Zn 0.99 -1.45 -1.85; In 2.56 0.88 0.04; O -1.48 2.17 -1.10; In 0.82 -0.64 2.68; O 2.55 -1.04 -0.87; Zn -2.41 -0.60 1.63; O -2.17 1.33 1.69; O 1.70 1.66 -1.96; O -2.08 -2.24 0.59; In -2.50 0.66 -2.00; Zn -0.03 2.41 -2.34; O 0.85 -2.66 1.91; O 2.74 -0.01 2.05", "H's_wavenumbers_cm⁻¹": [3648, 851, 731], "formation_energy_eV": {"r²SCAN": -1.16, "HSE06": -1.03, "DD-PBE0": -0.71, "HISS": -0.79, "HSE06, relaxed": -0.98}, "of_which_the_images'_correction_in_r²SCAN_eV": 0.11}, {"charge": "0", "searched_without": "any start from the hydroxyl beside trapped electrons, which with one electron may be a form too, and the lowest", "starting_structures": "2, of which 1 gave electrons to the conduction band", "hydrogen_is": "H on metal", "hydrogen": [{"nearest_O_Å": 2.401, "its_metals": "Zn at 1.77 Å (3 O), Zn at 1.78 Å (5 O), Zn at 1.80 Å (5 O)", "Bader_charge_e": -0.3}], "from_the_chosen_site_Å": 2.84, "film's_change": {"furthest_move": "O by 0.98 Å", "move_over_0.5_Å": "2 O and 1 Zn", "bonds_broken": "3 Zn–O", "bonds_made": "1 In–O and 1 Zn–O"}, "formation_energy_eV": {"r²SCAN": 1.59, "HSE06": 2.22, "DD-PBE0": 2.25, "HISS": 2.56}}, {"charge": "−1", "searched_as": "H⁻ on metal", "starting_structures": "45, of which 8 went to another place or bonding and 10 gave electrons to the conduction band", "hydrogen_is": "H on metal", "hydrogen": [{"nearest_O_Å": 2.514, "its_metals": "Zn at 1.74 Å (4 O), Zn at 1.74 Å (3 O), Zn at 1.77 Å (4 O)", "Bader_charge_e": -0.44}], "from_the_chosen_site_Å": 2.83, "film's_change": {"furthest_move": "O by 1.04 Å", "move_over_0.5_Å": "2 O and 2 Zn", "bonds_broken": "4 Zn–O", "bonds_made": "2 In–O and 2 Zn–O"}, "atoms_within_3.5_Å_xyz": "H 0.00 0.00 0.00; Zn -0.13 1.21 -1.24; Zn -0.43 -1.61 -0.53; Zn -1.46 0.51 0.88; O 2.01 0.92 -1.19; O -1.96 -1.57 0.65; O 0.73 2.21 1.18; O -2.24 0.86 -1.04; O -0.64 -0.06 2.74; O 1.22 -2.53 -0.24; In 2.71 -0.93 -0.27; O 0.13 0.61 -3.11; O 2.34 -0.99 1.98; O -0.53 -2.19 -2.37; Zn 2.05 2.58 -0.27; Zn -1.10 -1.98 2.44; In 1.26 0.79 2.98", "H's_wavenumbers_cm⁻¹": [1329, 1128, 1001], "highest_filled_Kohn–Sham_level_with_over_8%_on_H,_where_near_or_over_the_valence_edge_eV": {"r²SCAN": -0.65, "HSE06": -1.65, "DD-PBE0": -2.38, "HISS": -2.44, "HSE06, relaxed": -1.72}, "formation_energy_eV": {"r²SCAN": 0.89, "HSE06": 0.91, "DD-PBE0": 0.58, "HISS": 0.63, "HSE06, relaxed": 0.88}, "of_which_the_images'_correction_in_r²SCAN_eV": 0.1, "to_add_for_a_free_energy_eV": {"for its H, against 0.05 bar of H₂": {"100 °C": 0.33}}}, {"charge": "−1", "searched_as": "a hydroxyl beside two trapped electrons", "starting_structures": "102, of which 62 gave electrons to the conduction band, 2 trapped their charge elsewhere in the film and 4 went to another place or bonding", "hydrogen_is": "a hydroxyl", "hydrogen": [{"nearest_O_Å": 0.998, "next_O_Å": 1.63, "between_those_O_Å": 2.6, "nearest_O's_metals": "Zn at 2.15 Å (5 O), Zn at 2.20 Å (5 O), In at 2.25 Å (5 O), In at 2.61 Å (6 O)", "Bader_charge_e": 0.6}], "trapped_electrons": {"of_the_highest_filled_level": "In with 3 O has 24% (and gains 0.80 e), Zn with 3 O has 10% (and gains 0.20 e)", "closest_of_those_metals": "In–Zn at 2.62 Å, against 3.30 in the perfect film"}, "from_the_chosen_site_Å": 3.06, "film's_change": {"furthest_move": "O by 2.07 Å", "move_over_0.5_Å": "8 O and 5 Zn", "bonds_broken": "4 In–O and 6 Zn–O", "bonds_made": "2 In–O and 6 Zn–O"}, "atoms_within_3.5_Å_xyz": "H 0.00 0.00 0.00; O -0.82 -0.56 -0.09; O 1.52 0.57 -0.14; Zn -0.70 -0.05 -2.18; Zn 0.59 -2.25 -0.21; Zn 1.38 1.16 1.73; In -1.43 -0.72 2.07; Ga 1.43 1.78 -1.50; O 0.78 -1.71 -2.13; O -0.32 0.94 2.68; O -0.24 1.91 -2.17; O 0.24 -2.02 2.09; Zn -1.20 2.59 1.70; Zn 3.43 0.00 0.02; In -3.39 -0.33 -0.47; O -3.16 0.47 1.40", "H's_wavenumbers_cm⁻¹": [3066, 1153, 919], "trapped_electrons'_Kohn–Sham_level_eV": {"r²SCAN": 0.17, "HSE06": -0.31, "DD-PBE0": -0.99, "HISS": -0.7, "HSE06, relaxed": -0.49}, "formation_energy_eV": {"r²SCAN": 0.43, "HSE06": 0.22, "DD-PBE0": -0.1, "HISS": -0.04, "HSE06, relaxed": 0.18}, "of_which_the_images'_correction_in_r²SCAN_eV": 0.13, "relaxed_at_+1,_in_r²SCAN_at_the_lower_cutoff": {"over_the_form_given_at_+1_eV": 0.66, "film's_furthest_atom_from_its_first_place_Å": 2.01}}], "level_(+1/−1)_from_the_conduction_edge_eV": {"r²SCAN": 0.8, "HSE06": 0.62, "DD-PBE0": 0.31, "HISS": 0.38, "HSE06, relaxed": 0.58}, "that_level_with_each_form_at_−1_eV": {"searched as H⁻ on metal": {"r²SCAN": 1.03, "HSE06": 0.97, "DD-PBE0": 0.64, "HISS": 0.71, "HSE06, relaxed": 0.93}, "searched as a hydroxyl beside two trapped electrons": {"r²SCAN": 0.8, "HSE06": 0.62, "DD-PBE0": 0.31, "HISS": 0.38, "HSE06, relaxed": 0.58}}, "stable_charge_at_the_conduction_edge,_before_any_hop": {"r²SCAN": "+1", "HSE06": "+1", "DD-PBE0": "+1", "HISS": "+1", "HSE06, relaxed": "+1"}, "those_methods_agree_on_it": true, "notes": ["At charge 0, in relaxed HSE06, the electrons lie in the conduction band, so there is no value.", "At charge 0, the program warns of unconfirmed_state in HSE06, DD-PBE0 and HISS.", "At charge 0, the program warns of gap_may_close in relaxed HSE06.", "At charge 0, relaxing in HSE06 led to another structure, with a move of 2.0 Å, so that has no value.", "In the first form at −1, the film doesn't go back once the defect is undone, but in r²SCAN stays 0.08 eV over where it began.", "In the second form at −1, in r²SCAN, the highest filled level lies over the conduction edge or within 0.3 eV of it, so in a larger cell the band may take its electrons.", "In the second form at −1, the film doesn't go back once the defect is undone, but in r²SCAN stays 0.44 eV over where it began."], "note_on_the_runs": "A run of rough relaxations has up to four, with the time of all and the steps of the longest.", "run_times": ["rough r²SCAN relaxations of a search, in our DFT code, 32 runs (162 to 163 atoms): 50 to 563 s each on 8 vCPUs (AMD EPYC, Intel Xeon).", "relaxations with a learned potential, and not DFT, 2 runs (163 atoms): 7 s each on one shared H100.", "r²SCAN relaxation and single point, in our DFT code, 7 runs (162 to 163 atoms): 164 to 640 s each on 8 vCPUs (AMD EPYC, Intel Xeon).", "single points in HSE06, DD-PBE0, HISS, with the search for lower states, in our DFT code, 4 runs (162 to 163 atoms): 36 to 177 s each on one H200.", "HSE06 relaxation and single point, in our DFT code, 4 runs (162 to 163 atoms): 19 to 75 s each on one H200.", "r²SCAN force constants by finite differences, in our DFT code, 3 runs (163 atoms): 257 to 557 s each on 8 vCPUs (AMD EPYC, Intel Xeon).", "the molecule H₂ in each method, in our DFT code (2 atoms): 73 s on one H200.", "rough r²SCAN relaxations of a search, in our DFT code, 28 runs (162 to 163 atoms): 151 to 2,841 s each on 4 vCPUs (AMD EPYC, Intel Xeon).", "single points in HSE06, DD-PBE0, HISS, with the search for lower states, in our DFT code (163 atoms): 2,028 s on 16 vCPUs (Intel Xeon).", "HSE06 relaxation and single point, in our DFT code (163 atoms): 1,057 s on 16 vCPUs (Intel Xeon).", "single points in r²SCAN, HSE06, DD-PBE0, HISS, with the search for lower states, in our DFT code (162 atoms): 124 s on one H200.", "single points in HSE06, with the search for lower states, in our DFT code (162 atoms): 35 s on one H200."]}